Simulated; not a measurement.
{"film": "amorphous In–Ga–Zn oxide (In:Ga:Zn = 2:1:3)", "defect": "one added H", "method": "Plane-wave PAW DFT in VASP 6.6.1, with the potentials In_d, Ga_d_GW, Zn, O and H, at 450 eV, in a periodic amorphous cell of about 72 metal atoms, made self-consistent at the one k-point (¼, ¼, ¼). Each run begins with a rough one in PBEsol, which in a charged cell gives a BRMIX warning, as it starts from neutral atoms. Every run is a single point at a structure that r²SCAN relaxed in our DFT code, in a cell that a learned potential had quenched. A defect's structure is a minimum from a search about one site. It needn't be the lowest there, nor its charge the stable one. The cell has one defect for about 100 O, and a uniform background cancels any charge. Its O are matched to the perfect film's by the least movement, which also names any vacant site, and a distance from the defect is from the nearest of that site and its H. r²SCAN and LAK are meta-GGAs, and HSE06 is a screened hybrid. A quadrupole coupling, as NMR sees it, is C_Q = eQV_zz/h, where V_zz is the largest principal value in size of the electric field gradient at the nucleus, with the atoms at rest and no spin. η is that tensor's asymmetry, from 0 to 1, and near 1 the sign of C_Q means little. Q is 2.85783 for ²H, −25.58 for ¹⁷O, 772 for ¹¹⁵In, 107 for ⁷¹Ga and 122 for ⁶⁷Zn, in mb (Pyykkö, Mol. Phys. 116, 1328, 2018), the last good to 8%. The cores are frozen, so their polarisation is left out. The atoms described are any H, any hydroxyl's O, the nearest metal to any H on metal and, where electrons are trapped, the nearby metal or pair of metals whose spheres gain most s electrons in r²SCAN. Beside an H, those must also match the metals that hold the electrons in our DFT code. If that leaves no O or no metal, the most changed one is added, which is that within 4 Å whose 1s level the defect moves most, up or down. In, Ga and Zn count as bonded to O within 2.65, 2.35 and 2.5 Å, and to H within 2.45, 2.2 and 2.25, and H to O within 1.3.", "film's_making": "The film is modelled by 7 cubic, periodic and stoichiometric cells of 162 atoms, with no surface and no hydrogen of their own. A learned potential cooled each from a melt, at 10 K/ps from 1,900 to 700 K, at no pressure. 3 more of this film's cells were dropped for beginning to crystallise. r²SCAN relaxed the cells to zero pressure, though a cube keeps a shear stress of about 1 GPa, and aged them: it put a vacancy (neutral, and +2) or a proton at each O, or a hydride beside each metal atom, relaxed, undid that and relaxed again, and kept any form that was over 0.04 eV lower with no O–O or metal–metal bond. A wider search can still find lower ones. A sputtered or ALD film isn't made so, and its structure may differ.", "known_errors": "Against PySCF's r²SCAN with all electrons in 11 small molecules, the gradients at In, Ga and Zn were on average 10 to 12% too small with the usual potentials, and 2 to 4% with semicore ones, which free the next s and p shells. With either they were about 4% too small at O, and 3% too large at H. In four cells of amorphous InGaZnO₄, semicore potentials raised In's by 10%, Ga's by 9% and Zn's by 4%. No value here is corrected for that. In five defects' cells with the usual potentials, a cutoff of 600 eV or four k-points moved an element's in r²SCAN by under 1% on average. No larger cell was tried, and no second code has repeated a film.", "lab_check": "Against seven measured couplings of Zn, Ga and O in crystalline oxides and hydroxides, r²SCAN's median miss was 20%, which misses our bar of 15%, LAK's 20% and HSE06's 18%. r²SCAN's were 20 to 26% too small at three Ga, 43% at the one Zn, and up to 17% too large at three O. With semicore potentials, which we tried afterwards, its median miss was 18%. We found none at In or H, or in a film.", "series": "Quadrupole couplings: added H atoms in amorphous In–Ga–Zn oxide (In:Ga:Zn = 2:1:3)", "cell": {"name": "cell 3, site 74", "atoms_with_no_defect": "In24 Ga12 Zn36 O90", "side_Å": 12.69, "film's_density_g/cm³": 6.06}, "charge": "−1", "hydrogen_is": "H on metal", "atoms_within_4_Å_of_the_defect_or_described_below,_by_their_numbers_in_this_cell,_xyz_in_Å": "H 162: 0.00 0.00 0.00; Ga 30: -0.21 -1.55 -0.37; In 0: 1.63 1.13 -0.59; O 116: 0.51 1.00 -2.38; O 74: 0.93 0.85 2.34; O 104: -1.71 -2.12 0.60; O 132: 1.27 -2.51 -0.02; In 8: -1.46 0.35 -2.43; O 128: -0.52 -1.78 -2.21; O 110: -1.89 1.96 -0.96; O 94: 3.19 0.28 0.60; Zn 62: -2.53 -0.99 1.99; O 120: 1.19 3.22 -0.28; O 153: -1.52 2.65 1.81; Ga 26: 0.27 -0.29 3.67; O 93: -3.14 -0.77 -1.81; In 21: -0.92 3.67 0.09; Zn 54: 0.05 2.56 2.87; O 114: -3.79 0.07 0.79; O 91: 0.96 -2.09 3.15; Ga 25: -3.56 1.59 -0.20; O 81: 3.19 1.08 -1.98", "about_this_form": ["This form came from a search for H on metal, which usually isn't the lowest at this charge: in r²SCAN a hydroxyl beside a metal–metal bond is often lower.", "The film doesn't go back once this defect is undone, so its changes include a lasting rearrangement."], "nuclei": [{"nucleus": "²H of atom 162", "is": "an H on metal", "neighbours_(and_how_many_O_each_metal_has)": "Ga at 1.61 Å (3 O), In at 2.07 Å (4 O); nearest O at 2.63 and 2.65 Å", "C_Q_MHz": {"r²SCAN": 0.07, "LAK": 0.073, "HSE06": 0.072}, "η": {"r²SCAN": 0.23, "LAK": 0.23, "HSE06": 0.24}}, {"nucleus": "¹⁷O of atom 116", "is": "the most changed O within 4 Å", "neighbours_(and_how_many_O_each_metal_has)": "In at 2.07 Å (5 O), In at 2.12 Å (4 O), In at 2.16 Å (5 O)", "from_the_defect_Å": 2.63, "in_the_perfect_film": "Ga at 1.83 Å (4 O), In at 2.05 Å (5 O), In at 2.13 Å (5 O)", "moved_from_there_Å": 1.96, "in_the_perfect_film_in_r²SCAN": {"C_Q_MHz": 5.53, "η": 0.42}, "C_Q_MHz": {"r²SCAN": 5.57, "LAK": 5.09, "HSE06": 5.88}, "η": {"r²SCAN": 0.61, "LAK": 0.63, "HSE06": 0.6}}, {"nucleus": "⁷¹Ga of atom 30", "is": "the nearest metal to an H on metal", "neighbours": "O at 1.80, 1.87 and 1.88 Å; H at 1.61 Å; nearest metal Zn at 2.88 Å", "from_the_defect_Å": 1.61, "in_the_perfect_film": "O at 1.79, 1.83, 1.87 and 1.88 Å; nearest metal Zn at 2.87 Å", "moved_from_there_Å": 0.2, "in_the_perfect_film_in_r²SCAN": {"C_Q_MHz": -12.9, "η": 0.89}, "C_Q_MHz": {"r²SCAN": -9.8, "LAK": -9.7, "HSE06": -9.9}, "η": {"r²SCAN": 0.66, "LAK": 0.66, "HSE06": 0.62}}], "other_atoms_within_4_Å": {"columns": "the atom (and its neighbours), its distance from the defect in Å, C_Q in MHz in the perfect film in r²SCAN, the same here in r²SCAN, LAK and HSE06, and η here in r²SCAN", "rows": ["In 0 (4 O and 1 H, was 5 O) 2.07 -177 166 165 -178 0.99", "O 74 (InGaZn, was In2GaZn) 2.65 2.95 3.59 3.45 3.70 0.78", "O 104 (GaZn3) 2.79 -2.70 -2.54 -2.41 -2.70 0.73", "O 132 (InGaZn) 2.81 4.67 4.79 4.50 5.00 0.57", "In 8 (5 O) 2.86 195 -248 -248 -265 0.98", "O 128 (In2GaZn) 2.88 1.39 -2.47 -2.34 -2.60 0.46", "O 110 (In3Ga) 2.89 3.53 3.41 3.21 3.49 0.36", "O 94 (In3Zn) 3.25 4.22 4.11 3.79 4.35 0.92", "Zn 62 (4 O) 3.37 24.7 26.8 27.4 27.2 0.26", "O 120 (In2Zn2, was In2Zn) 3.45 4.80 -2.71 -2.61 -2.88 0.99", "O 153 (InZn2) 3.55 3.76 3.70 3.39 3.89 0.65", "Ga 26 (5 O) 3.69 -5.7 12.6 12.8 13.1 0.21", "O 93 (InZn2) 3.71 5.20 5.45 5.13 5.62 0.85", "In 21 (5 O) 3.78 69 82 82 87 0.78", "Zn 54 (4 O) 3.85 22.5 21.3 21.7 21.6 0.30", "O 114 (Ga2Zn) 3.88 5.51 4.78 4.55 4.94 0.47", "O 91 (In2GaZn) 3.90 -2.61 -2.26 2.14 -2.41 0.99", "Ga 25 (4 O) 3.91 -21.9 19.5 19.5 20.1 0.94", "O 81 (In3) 3.91 5.09 3.73 3.25 4.08 0.60"]}, "run_times": ["r²SCAN ground state, with core levels and field gradients, in VASP, 2 runs (162 to 163 atoms): 637 to 654 s each on 16 vCPUs (AMD EPYC, Intel Xeon).", "LAK ground state, with core levels and field gradients, in VASP (163 atoms): 1,191 s on 16 vCPUs (AMD EPYC).", "HSE06 ground state, with core levels and field gradients, in VASP (163 atoms): 3,504 s on 16 vCPUs (AMD EPYC)."]}